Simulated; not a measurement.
{"formula": "BaMnH2Cl8", "space_group": "C2/m", "property": "relaxed structure and formation energy", "method": {"name": "r²SCAN+U+rVV10 (U = 1.7 eV on Mn)", "program": "dft", "known_error": "On molecular and organic crystals with hydrogen in our tests, none with a Hubbard U, it put 14 formation energies 0.1 eV per atom below their measured enthalpies, and made volumes 5% too small, on average. Its competing phases and elements may have used any of our builds. Put on one zero, their energies agreed within 0.13 meV per atom in nine of ten, but about one magnetic run in fifty ended in another state."}, "notes": ["A learned potential took the relaxation's first steps, and DFT finished it. No distortion of lower symmetry was looked for, except any that an order of spins or orbitals brings, so the crystal may be unstable against one.", "The hull is built from a list of measured and predicted phases of these elements, in the same method. Most of those were relaxed by a learned potential and then loosely by DFT, which in a few left the potential's cell as it was.", "The energies of the metals with a U, and of O₂, F₂ and Cl₂, each have a shift that is fitted to measured formation enthalpies.", "A label such as Cl1 counts that element's sites, in the structure's order.", "The formation energy is relative to bcc Ba, Mn's fitted energy, H₂ molecules and Cl₂'s fitted energy.", "Our list of phases has no other structure of this formula, so none was compared.", "Its gap is called direct or indirect in the zone of the magnetic cell, which is twice as large as the crystal's primitive cell and folds its bands.", "In our tests on five chlorides and bromides, the gap in r²SCAN with a U was up to 1.5 eV too narrow.", "r²SCAN+U+rVV10 can choose the wrong magnetic order, or give one to a crystal that really has none."], "structure": {"cell": {"a": 10.228, "b": 6.752, "c": 8.305, "beta": 102.78}, "sites": [["Ba", "2a", 0, 0, 0], ["Mn", "2c", 0, 0, 0.5], ["H", "4i", 0.2764, 0, 0.7652], ["Cl", "4i", 0.2272, 0, 0.5364], ["Cl", "4i", 0.3147, 0, 0.936], ["Cl", "8j", -0.0172, 0.2432, 0.3042]], "relaxed_in": "r²SCAN+U+rVV10 (U = 1.7 eV on Mn)", "before_relaxation": {"source": "a calculated one from the Alexandria database", "space_group": "C2/m", "cell": {"a": 10.85, "b": 7.516, "c": 8.385, "beta": 99.81}, "sites": [["Ba", "2a", 0, 0, 0], ["Mn", "2c", 0, 0, 0.5], ["H", "4i", 0.256, 0, 0.7761], ["Cl", "4i", 0.2135, 0, 0.5535], ["Cl", "4i", 0.2908, 0, 0.9439], ["Cl", "8j", 0.0045, 0.2192, 0.3104]]}}, "values": {"formation_energy_eV_per_atom": -1.292, "energy_above_hull_meV_per_atom": 58, "band_gap_eV": 1.16, "gap_is_direct": true, "least_direct_gap_eV": 1.16, "density_g_per_cm3": 2.84, "volume_Å3_per_atom": 23.3, "magnetic_order": "antiferromagnetic", "kind_of_order_is_decided_in_this_method": true, "net_moment_μB_per_formula_unit": 0.0, "dimensions_of_bonding": 1, "is_polar": false, "nearest_neighbours_Å": {"H–Cl": 1.39, "Mn–Cl": 2.28, "Ba–Cl": 3.05}, "neighbours": {"Ba": "10 Cl (4 at 3.05, 2 at 3.38 and 4 at 3.85 Å) [2 more Cl at 4.55 Å]", "Mn": "6 Cl (2 at 2.28 and 4 at 2.29 Å) [MnCl₆ octahedron]", "H": "1 Cl at 1.39 Å, facing 1 Cl at 1.86 Å (Cl–H···Cl 179°)", "Cl1": "1 H at 1.86 Å (bonded to another atom) and 1 Mn at 2.28 Å", "Cl2": "1 H at 1.39 Å and 3 Ba (1 at 3.38 and 2 at 3.85 Å)", "Cl3": "1 Mn at 2.29 Å and 1 Ba at 3.05 Å"}, "lowest_mixture_of_other_formulas": [{"formula": "BaMnCl6", "space_group": "C2/c", "share_of_atoms": 0.667, "formation_energy_eV_per_atom": -1.736, "structure_is_from": "Alexandria"}, {"formula": "HCl", "space_group": "Cmc2_1", "share_of_atoms": 0.333, "formation_energy_eV_per_atom": -0.576, "structure_is_from": "the Materials Project"}], "energy_above_that_mixture_meV_per_atom": 58}, "notes_on_the_results": {"notes": ["Through its 10 Cl, Ba shares edges with 6 Ba and 2 Mn. Through its 6 Cl, Mn shares edges with 2 Ba.", "The strongest bonds, judged by their lengths, form chains, and the shortest contact between those is H–Cl at 3.17 Å. Between atoms other than H it is Cl–Cl at 3.44 Å.", "Occupations of the d shells' natural orbitals, out of 1 for each spin, with U = 1.7 eV on Mn: Mn, majority 1.00 × 3, 0.64, 0.62 and minority 0.33, 0.31, 0.11, 0.09 × 2."]}, "run_times": {"relaxation_and_ground_state": ["The learned potential PET-OMat, first guess at the structure, which DFT may not use (12 atoms): 44 s on 4 vCPUs (AMD EPYC).", "r²SCAN+U+rVV10 single point (12 atoms, 30 k-points, spin-polarised): 31 s on 4 vCPUs (Intel Xeon).", "r²SCAN+U+rVV10 single point, 17 runs (spin-polarised): from 7 s (12 atoms, 72 k-points, light settings) to 34 s (24 atoms, 48 k-points, light settings) on 16 vCPUs (Intel Xeon), summing to 4.2 min.", "r²SCAN+U+rVV10 relaxation, 6 runs (spin-polarised): from 7 s (12 atoms, 36 k-points, 2 steps) to 69 s (24 atoms, 72 k-points, 2 steps) on 16 vCPUs (Intel Xeon), summing to 2.6 min.", "r²SCAN+U+rVV10 single point with band energies, 2 runs (24 atoms, 72 k-points, spin-polarised): 62 s (bands at 50 k-points) and 74 s (bands at 84 k-points) on 16 vCPUs (Intel Xeon).", "Together these used 2.5 vCPU-hours."]}}